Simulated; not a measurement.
{"formula": "C12H10N6", "space_group": "P-1", "property": "electric field gradients and quadrupole couplings", "method": {"name": "r²SCAN+rVV10", "program": "dft", "known_error": "In our tests on 74 crystals, 83 quadrupole couplings of various elements lay typically 10% from the measured ones, and within 25% four times in five, though small ones can be far off."}, "notes": ["The gradients are for atoms at rest. Vzz is the tensor's principal value of largest size. A coupling is the size of eQVzz/h, for the isotope's tabulated quadrupole moment Q (Stone, IAEA, INDC(NDS)-0833, 2021). A site's number counts its element's sites in the structure's order.", "Our tests had no ²H, and no ¹⁴N in a molecule. Where water or a CH₃, NH₃ or NH₄ group turns, a measured coupling is an average, and can be far smaller."], "caution": "Some of these results are doubtful; see the notes after them.", "structure": {"cell": {"a": 8.055, "b": 8.182, "c": 8.782, "alpha": 102.57, "beta": 112.11, "gamma": 89.22}, "sites": [["C", "2i", 0.0095, 0.1183, 0.1814], ["C", "2i", 0.0394, 0.1317, 0.7372], ["C", "2i", 0.1022, 0.0207, 0.8412], ["C", "2i", 0.1351, 0.9005, 0.3854], ["C", "2i", 0.1807, 0.1393, 0.3057], ["C", "2i", 0.2115, 0.7891, 0.5008], ["C", "2i", 0.2382, 0.4786, 0.0656], ["C", "2i", 0.3313, 0.6823, 0.7779], ["C", "2i", 0.3409, 0.6471, 0.938], ["C", "2i", 0.3483, 0.567, 0.2257], ["C", "2i", 0.4542, 0.7454, 0.0936], ["C", "2i", 0.4581, 0.7036, 0.2394], ["H", "2i", 0.0355, 0.792, 0.8972], ["H", "2i", 0.12, 0.2427, 0.7502], ["H", "2i", 0.1324, 0.4957, 0.6403], ["H", "2i", 0.1496, 0.3716, 0.049], ["H", "2i", 0.2359, 0.0417, 0.9397], ["H", "2i", 0.2728, 0.2451, 0.3267], ["H", "2i", 0.349, 0.5302, 0.3373], ["H", "2i", 0.4468, 0.931, 0.6098], ["H", "2i", 0.4541, 0.2237, 0.6377], ["H", "2i", 0.4646, 0.148, 0.9021], ["N", "2i", 0.1159, 0.6671, 0.5049], ["N", "2i", 0.2162, 0.5788, 0.627], ["N", "2i", 0.2335, 0.5164, 0.9239], ["N", "2i", 0.2443, 0.0323, 0.4056], ["N", "2i", 0.3918, 0.8202, 0.6099], ["N", "2i", 0.4226, 0.8094, 0.7769]], "relaxed_in": "r²SCAN+rVV10", "starting_structure": "a measured one from the Crystallography Open Database"}, "values": {"sites": {"C1": {"Vzz_1e21_V_per_m2": 2.94, "asymmetry": 0.14}, "C2": {"Vzz_1e21_V_per_m2": 3.17, "asymmetry": 0.2}, "C3": {"Vzz_1e21_V_per_m2": 3.75, "asymmetry": 0.06}, "C4": {"Vzz_1e21_V_per_m2": 2.31, "asymmetry": 0.57}, "C5": {"Vzz_1e21_V_per_m2": 3.0, "asymmetry": 0.66}, "C6": {"Vzz_1e21_V_per_m2": -2.17, "asymmetry": 0.52}, "C7": {"Vzz_1e21_V_per_m2": 2.91, "asymmetry": 0.61}, "C8": {"Vzz_1e21_V_per_m2": -2.21, "asymmetry": 0.59}, "C9": {"Vzz_1e21_V_per_m2": 2.21, "asymmetry": 0.58}, "C10": {"Vzz_1e21_V_per_m2": 3.13, "asymmetry": 0.1}, "C11": {"Vzz_1e21_V_per_m2": 3.08, "asymmetry": 0.16}, "C12": {"Vzz_1e21_V_per_m2": 3.91, "asymmetry": 0.05}, "H1": {"Vzz_1e21_V_per_m2": 2.9, "asymmetry": 0.06, "isotope": "2H", "quadrupole_coupling_size_MHz": 0.2, "highest_NQR_line_MHz": 0.153}, "H2": {"Vzz_1e21_V_per_m2": 2.75, "asymmetry": 0.06, "isotope": "2H", "quadrupole_coupling_size_MHz": 0.19, "highest_NQR_line_MHz": 0.146}, "H3": {"Vzz_1e21_V_per_m2": 3.18, "asymmetry": 0.17, "isotope": "2H", "quadrupole_coupling_size_MHz": 0.22, "highest_NQR_line_MHz": 0.174}, "H4": {"Vzz_1e21_V_per_m2": 2.84, "asymmetry": 0.08, "isotope": "2H", "quadrupole_coupling_size_MHz": 0.196, "highest_NQR_line_MHz": 0.151}, "H5": {"Vzz_1e21_V_per_m2": 2.79, "asymmetry": 0.05, "isotope": "2H", "quadrupole_coupling_size_MHz": 0.193, "highest_NQR_line_MHz": 0.147}, "H6": {"Vzz_1e21_V_per_m2": 2.8, "asymmetry": 0.08, "isotope": "2H", "quadrupole_coupling_size_MHz": 0.193, "highest_NQR_line_MHz": 0.149}, "H7": {"Vzz_1e21_V_per_m2": 2.86, "asymmetry": 0.06, "isotope": "2H", "quadrupole_coupling_size_MHz": 0.197, "highest_NQR_line_MHz": 0.151}, "H8": {"Vzz_1e21_V_per_m2": 3.41, "asymmetry": 0.16, "isotope": "2H", "quadrupole_coupling_size_MHz": 0.236, "highest_NQR_line_MHz": 0.187}, "H9": {"Vzz_1e21_V_per_m2": 2.72, "asymmetry": 0.04, "isotope": "2H", "quadrupole_coupling_size_MHz": 0.188, "highest_NQR_line_MHz": 0.143}, "H10": {"Vzz_1e21_V_per_m2": 2.85, "asymmetry": 0.05, "isotope": "2H", "quadrupole_coupling_size_MHz": 0.197, "highest_NQR_line_MHz": 0.15}, "N1": {"Vzz_1e21_V_per_m2": -8.59, "asymmetry": 0.84, "Vzz_axis": "at 37° to its shortest bond (to C)", "isotope": "14N", "quadrupole_coupling_size_MHz": 4.24, "highest_NQR_line_MHz": 4.08}, "N2": {"Vzz_1e21_V_per_m2": -9.57, "asymmetry": 0.69, "Vzz_axis": "at 64° to the line to its nearest atom, an H", "isotope": "14N", "quadrupole_coupling_size_MHz": 4.73, "highest_NQR_line_MHz": 4.36}, "N3": {"Vzz_1e21_V_per_m2": -9.58, "asymmetry": 0.26, "Vzz_axis": "at 58° to its shortest bond (to C)", "isotope": "14N", "quadrupole_coupling_size_MHz": 4.74, "highest_NQR_line_MHz": 3.86}, "N4": {"Vzz_1e21_V_per_m2": -9.32, "asymmetry": 0.24, "Vzz_axis": "at 58° to its shortest bond (to C)", "isotope": "14N", "quadrupole_coupling_size_MHz": 4.61, "highest_NQR_line_MHz": 3.74}, "N5": {"Vzz_1e21_V_per_m2": -9.81, "asymmetry": 0.6, "Vzz_axis": "at 65° to the line to its nearest atom, an H", "isotope": "14N", "quadrupole_coupling_size_MHz": 4.85, "highest_NQR_line_MHz": 4.36}, "N6": {"Vzz_1e21_V_per_m2": -8.58, "asymmetry": 0.9, "Vzz_axis": "at 37° to its shortest bond (to C)", "isotope": "14N", "quadrupole_coupling_size_MHz": 4.24, "highest_NQR_line_MHz": 4.13}}}, "ground_state": {"method": "r²SCAN+rVV10", "program": "dft", "energy_above_hull_meV_per_atom": 268, "magnetic_order": "none"}, "notes_on_the_results": {"notes": ["By Löwdin's projections, N2's p orbital along the axis of Vzz holds 1.65 electrons, and the two across it 1.16 each on average; N3's p orbital along the axis of Vzz holds 1.61 electrons, and the two across it 1.15 each on average; N5's p orbital along the axis of Vzz holds 1.65 electrons, and the two across it 1.16 each on average. These counts move charge from anions to cations, so they compare only between sites with like neighbours, and to about 0.03 electron. In our tests such counts followed large changes of a gradient, but not always those of about 10%.", "Where the asymmetry is near 1, Vzz's sign and axis say little.", "The remaining notes are on the crystal's structure and ground state.", "In our tests on crystals of molecules, so narrow a gap in r²SCAN+rVV10 was typically 25 to 40% narrower than HSE06's, which may itself be too narrow."]}, "run_times": {"this_property": ["r²SCAN+rVV10 single point with electric field gradients (56 atoms, 80 k-points): 28 s on 16 vCPUs (Intel Xeon).", "r²SCAN+rVV10 single point (56 atoms, 80 k-points): 51 s on 16 vCPUs (Intel Xeon).", "Together these used 21 vCPU-minutes."]}}